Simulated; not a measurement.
{"formula": "(C4H10N2)(C6H6O2)", "space_group": "P-1", "property": "electronic permittivity and Born charges", "method": {"name": "HSE06 perturbation theory, with the ions held, on the structure from r²SCAN+rVV10", "program": "dft", "known_error": "In our tests of HSE06 on 19 crystals without moments, the electronic permittivity was typically 2% from the measured one, and at worst 35% too low, but no tested crystal was molecular or hydrogen-bonded."}, "notes": ["The indices and the reflectance, at normal incidence, hold well below the gap and above the vibrations, and the polarisability is by Clausius and Mossotti's relation. A single permittivity is a mean over directions, and the single index and the reflectance follow from the mean electronic permittivity. The principal indices are listed lowest first, and the birefringence is their spread.", "Tensors have x along a and y in the plane of a and b, and a Born tensor is that of the atom at its site's listed position, with a row for each direction of the field. An element's sites are numbered in the structure's order.", "The structure's stability wasn't tested in HSE06.", "The remaining notes are on the crystal's structure and ground state.", "In a crystal of molecules, the gap in r²SCAN+rVV10 was typically 35 to 45% narrower than by G₀W₀ in our tests."], "values": {"electronic_permittivity": 2.69, "refractive_index": 1.64, "principal_refractive_indices": [1.519, 1.658, 1.738], "birefringence": 0.219, "reflectance_below_the_gap": 0.059, "electronic_polarisability_Å3_per_formula_unit": 20.3, "electronic_permittivity_tensor": [[2.7, -0.15, -0.27], [-0.15, 2.87, 0.03], [-0.27, 0.03, 2.5]], "born_charges_e": [{"site": "C1", "mean": 0.27, "tensor": [[0.21, 0.15, -0.11], [0.01, 0.3, -0.22], [0.02, -0.22, 0.3]]}, {"site": "C2", "mean": 0.36, "tensor": [[0.19, -0.04, 0.03], [0.1, 0.5, 0.24], [0.14, 0.18, 0.39]]}, {"site": "C3", "mean": -0.13, "tensor": [[-0.05, 0.39, -0.25], [-0.21, -0.19, 0.08], [-0.08, -0.29, -0.13]]}, {"site": "C4", "mean": 0.65, "tensor": [[0.43, -1.05, -0.05], [-1.04, 1.54, 0.38], [-0.09, 0.46, 0]]}, {"site": "C5", "mean": -0.16, "tensor": [[-0.12, -0.18, -0.05], [0.4, -0.15, -0.29], [-0.19, 0.04, -0.22]]}, {"site": "H1", "mean": 0.0, "tensor": [[0.09, -0.01, 0.08], [-0.02, -0.1, -0.08], [0.06, -0.05, 0.02]]}, {"site": "H2", "mean": 0.32, "tensor": [[0.19, 0, 0.06], [0.01, 0.34, -0.04], [-0.06, -0.03, 0.42]]}, {"site": "H3", "mean": -0.01, "tensor": [[0.09, -0.06, 0.09], [-0.06, -0.11, 0.07], [0.05, 0.06, 0]]}, {"site": "H4", "mean": -0.01, "tensor": [[-0.1, 0, -0.08], [0.08, 0.05, 0.04], [-0.1, 0, 0.01]]}, {"site": "H5", "mean": 0.93, "tensor": [[1.56, -0.14, -0.88], [-0.49, 0.25, 0.38], [-0.93, 0.13, 0.97]]}, {"site": "H6", "mean": 0.08, "tensor": [[0.03, 0.01, 0.13], [0, 0.12, 0.02], [0.1, 0.02, 0.1]]}, {"site": "H7", "mean": -0.02, "tensor": [[-0.07, 0.07, -0.12], [0, 0.01, 0], [-0.09, 0.05, 0]]}, {"site": "H8", "mean": 0.13, "tensor": [[0.14, 0, 0.04], [-0.01, 0.1, 0.07], [0.06, 0.08, 0.15]]}, {"site": "O", "mean": -1.51, "tensor": [[-1.64, 0.84, 0.57], [1.1, -1.9, -0.45], [0.66, -0.29, -0.99]]}, {"site": "N", "mean": -0.9, "tensor": [[-0.94, 0.03, 0.53], [0.12, -0.76, -0.19], [0.47, -0.13, -1.01]]}]}, "structure": {"cell": {"a": 5.445, "b": 6.756, "c": 7.116, "alpha": 100.19, "beta": 113.47, "gamma": 90.13}, "sites": [["C", "2i", -0.0051, 0.2114, 0.0713], ["C", "2i", 0.1407, 0.1325, 0.9332], ["C", "2i", 0.3501, 0.5237, 0.6204], ["C", "2i", 0.3847, 0.6831, 0.5295], ["C", "2i", 0.4648, 0.3436, 0.5915], ["H", "2i", 0.0977, 0.3529, 0.1758], ["H", "2i", 0.1615, 0.0503, 0.3055], ["H", "2i", 0.1333, 0.237, 0.8303], ["H", "2i", 0.2097, 0.7589, 0.0271], ["H", "2i", 0.1831, 0.8716, 0.6522], ["H", "2i", 0.2319, 0.5407, 0.7132], ["H", "2i", 0.352, 0.1193, 0.0316], ["H", "2i", 0.4331, 0.2179, 0.6573], ["O", "2i", 0.2832, 0.8635, 0.5557], ["N", "2i", 0.0245, 0.9332, 0.8026]], "relaxed_in": "r²SCAN+rVV10", "starting_structure": "a measured one from the Crystallography Open Database"}, "ground_state": {"method": "r²SCAN+rVV10", "program": "dft", "energy_above_hull_meV_per_atom": 145, "magnetic_order": "none"}, "run_times": {"this_property": ["HSE06 single point (30 atoms, 12 k-points): 6 s on 16 vCPUs (Intel Xeon).", "HSE06 DFPT permittivity and Born charges with their ground state (30 atoms, 12 k-points, further k-points of its own for the field's response): 49 s on 16 vCPUs (Intel Xeon).", "Together these used 15 vCPU-minutes."]}}